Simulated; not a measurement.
{"formula": "Rb3PuBr7", "space_group": "Cm", "property": "electric field gradients and quadrupole couplings", "method": {"name": "r²SCAN+U (U = 1 eV on Pu)", "program": "dft", "known_error": "In our tests on 74 crystals, none a known magnet or with a U, 83 quadrupole couplings lay typically 10% from the measured ones, but small ones can be far off, and in four salts with nearly degenerate d orbitals Fe's Mössbauer splittings were mostly 1.6 to 3 times too large."}, "notes": ["The gradients are for atoms at rest. Vzz is the tensor's principal value of largest size. A coupling is the size of eQVzz/h, for the isotope's tabulated quadrupole moment Q (Stone, IAEA, INDC(NDS)-0833, 2021). A site's number counts its element's sites in the structure's order.", "Spin–orbit coupling is left out, which can move the gradients at and beside Pu. In our tests it moved some heavy elements' by next to nothing, and Bi's in Bi₂Se₃ by over half.", "The gradients are those of the magnetic state, whose order, uneven filling of the orbitals or slight distortion can give a site a gradient or an asymmetry that the structure's symmetry forbids. Where it makes a site's atoms differ, the largest is given. An NQR line leaves out the hyperfine field of that order, which would split it.", "The remaining notes are on the crystal's structure and ground state.", "r²SCAN+U can choose the wrong magnetic order, or give one to a crystal that really has none."], "caution": "The crystal's structure or ground state is in some doubt; see the notes after the results.", "values": {"sites": {"Rb1": {"Vzz_1e21_V_per_m2": -2.32, "asymmetry": 0.05, "isotope": "87Rb", "quadrupole_coupling_size_MHz": 7.48, "highest_NQR_line_MHz": 3.74}, "Rb2": {"Vzz_1e21_V_per_m2": 3.73, "asymmetry": 0.79, "isotope": "87Rb", "quadrupole_coupling_size_MHz": 12.0, "highest_NQR_line_MHz": 6.62}, "Pu": {"Vzz_1e21_V_per_m2": null}, "Br1": {"Vzz_1e21_V_per_m2": 12.4, "asymmetry": 0.45, "Vzz_axis": "towards a neighbouring Pu", "isotope": "79Br", "quadrupole_coupling_size_MHz": 92.4, "highest_NQR_line_MHz": 47.7}, "Br2": {"Vzz_1e21_V_per_m2": 12.4, "asymmetry": 0.32, "Vzz_axis": "towards a neighbouring Pu", "isotope": "79Br", "quadrupole_coupling_size_MHz": 92.6, "highest_NQR_line_MHz": 47.1}, "Br3": {"Vzz_1e21_V_per_m2": -4.16, "asymmetry": 0.21, "Vzz_axis": "towards a neighbouring Rb", "isotope": "79Br", "quadrupole_coupling_size_MHz": 31.1, "highest_NQR_line_MHz": 15.7}, "Br4": {"Vzz_1e21_V_per_m2": 11.6, "asymmetry": 0.13, "Vzz_axis": "towards a neighbouring Pu", "isotope": "79Br", "quadrupole_coupling_size_MHz": 86.8, "highest_NQR_line_MHz": 43.5}, "Br5": {"Vzz_1e21_V_per_m2": 11.9, "asymmetry": 0.18, "Vzz_axis": "towards a neighbouring Pu", "isotope": "79Br", "quadrupole_coupling_size_MHz": 88.5, "highest_NQR_line_MHz": 44.5}}}, "structure": {"cell": {"a": 9.74, "b": 10.44, "c": 9.308, "beta": 108.99}, "sites": [["Rb", "2a", 0, 0, 0], ["Rb", "4b", 0.0695, 0.267, 0.5554], ["Pu", "2a", 0.4897, 0, 0.0752], ["Br", "2a", 0.3639, 0, 0.3082], ["Br", "2a", 0.6058, 0, 0.8397], ["Br", "2a", 0.8857, 0, 0.6198], ["Br", "4b", 0.1748, 0.3123, 0.235], ["Br", "4b", 0.2968, 0.1811, 0.9094]], "relaxed_in": "r²SCAN+U (U = 1 eV on Pu)", "starting_structure": "a calculated one from the Alexandria database"}, "ground_state": {"method": "r²SCAN+U", "program": "dft", "energy_above_hull_meV_per_atom": 52, "magnetic_order": "antiferromagnetic", "kind_of_order_is_decided_in_this_method": false}, "notes_on_the_results": {"notes": ["In 10²¹ V/m², Vzz comes out as −26.3 (asymmetry 0.42) at Pu. That isn't given as a value, since the f shell may be partly filled, and this calculation can't be relied on for which of its orbitals are filled.", "By Löwdin's projections, Br1's p orbital along the axis of Vzz holds 1.75 electrons, and the two across it 1.86 each on average; Br2's p orbital along the axis of Vzz holds 1.72 electrons, and the two across it 1.86 each on average; Br5's p orbital along the axis of Vzz holds 1.71 electrons, and the two across it 1.85 each on average. These counts move charge from anions to cations, so they compare only between sites with like neighbours, and to about 0.03 electron. In our tests an imbalance of under 0.2 electron followed the gradient poorly.", "The remaining notes are on the crystal's structure and ground state.", "The crystal's relaxation moved far from the starting structure.", "The ground state's moments on plutonium are the spins alone, without the orbital moments that spin–orbit coupling brings. The real moments on plutonium, and their order, may be quite different, or they may vanish.", "The magnetic order is undecided, since the lowest states are too close to rank with confidence. The spins lie 7.1 Å or more apart and hardly couple, so they would be paramagnetic at all but the lowest temperatures.", "The electrons with a U may settle in several states, and this is the lowest that a search found in this cell."]}, "run_times": {"this_property": ["r²SCAN+U single point with electric field gradients (22 atoms, 48 k-points, spin-polarised): 1.8 min on 16 vCPUs (Intel Xeon).", "r²SCAN+U single point (22 atoms, 48 k-points, spin-polarised): 79 s on 16 vCPUs (Intel Xeon).", "Together these used 49 vCPU-minutes."]}}